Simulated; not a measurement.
{"formula": "La3Ni2O7", "space_group": "I4/mmm", "property": "magnetic ground state among collinear orders", "method": {"name": "r²SCAN+U (U = 2.4 eV on Ni)", "program": "dft", "known_error": "On oxides and halides with a U in our tests, it told rightly whether a magnet has a net moment or is an antiferromagnet in 158 of 184, missed measured ordered moments by 0.3 μB on average, and gave an order to 10 of 11 that really have none. Its competing phases and elements may have used one too. Put on one zero, their energies agreed within 0.13 meV per atom in nine of ten, but about one magnetic run in fifty ended in another state."}, "notes": ["The moments are spins alone, and a site's is that within a sphere whose radius is about 0.4 of its atom's shortest bond.", "A label such as O2 counts that element's sites, in the structure's order.", "The polarisation is averaged over about 0.1 eV.", "A measured crystal that otherwise matches it is reported with a distortion to a lower symmetry, which the calculated one lacks."], "caution": "Some of these results are doubtful; see the notes after them.", "values": {"magnetic_order": "ferromagnetic", "kind_of_order_is_decided_in_this_method": false, "net_moment_μB_per_formula_unit": 3.0, "magnetisation_T": 0.23, "site_moments_μB": {"Ni": 1.42, "O2": 0.04}, "spin_polarisation_at_fermi_level_percent": 100, "whole_band_gap_of_the_insulating_spin_eV": 2.9, "list_of_orders": [{"order": "spins opposed in none of the Ni–Ni pairs at 3.85 Å, none at 3.98 Å and half at 6.74 Å", "energy_meV_per_magnetic_atom": -0.1}, {"order": "parallel spins", "energy_meV_per_magnetic_atom": 0}, {"order": "spins opposed in none of the Ni–Ni pairs at 3.85 Å, all at 3.98 Å and half at 6.74 Å", "energy_meV_per_magnetic_atom": 23}, {"order": "spins opposed in none of the Ni–Ni pairs at 3.85 Å, all at 3.98 Å and all at 6.74 Å", "energy_meV_per_magnetic_atom": 25}, {"order": "spins opposed in all of the Ni–Ni pairs at 3.85 Å, all at 3.98 Å and 3/4 at 6.74 Å", "energy_meV_per_magnetic_atom": 249}]}, "measured": ["The measured magnetic order is antiferromagnetic, a spin-density wave, by nuclear magnetic resonance, on a single crystal, at low temperature, for the crystal whose published structure has space group Cmcm (Zhao et al., arXiv:2402.03952, 2024).", "A real order can be non-collinear, or repeat over a longer distance than any of the few arrangements that are calculated.", "Measured on La3Ni2O7 (Cmcm): ordered moment 0.66 μB (powder, for Ni, 4 K, muon spin rotation)."], "structure": {"cell": {"a": 3.853, "c": 20.271}, "sites": [["La", "2a", 0, 0, 0], ["La", "4e", 0, 0, 0.1789], ["Ni", "4e", 0, 0, 0.4019], ["O", "2b", 0, 0, 0.5], ["O", "4e", 0, 0, 0.296], ["O", "8g", 0, 0.5, 0.0974]], "relaxed_in": "r²SCAN+U (U = 2.4 eV on Ni)", "starting_structure": "a calculated one from the Open Quantum Materials Database"}, "ground_state": {"method": "r²SCAN+U", "program": "dft", "energy_above_hull_meV_per_atom": 14}, "notes_on_the_results": {"notes": ["By their coarse meshes of k-points, the list's energies can be several meV off.", "Another structure of this formula, a measured one (COD 1521521) in space group Cmcm, lies 9 meV per atom below the crystal.", "The magnetic order is undecided, since the lowest states are too close to rank with confidence. One of them has opposed spins and no net moment, and the values are for another. The pairs that O bridges at over 140° are Ni–O–Ni at 3.85 Å (179°) and 3.98 Å (180°).", "This is the lowest state found from ten collinear starts. The list's distances and energies, per Ni, are from rougher runs with fewer k-points, on the structure relaxed from parallel spins. With the full k-points, and relaxed only where that promised a gain, the best other state lies 0.1 meV per Ni higher. The list leaves out further states, from +36 up.", "The electrons with a U may settle in several states, and this is the lowest that a search found in this cell.", "It is a half-metal, with its gap in the minority spin.", "The crystal comes out as a metal with its U, which suits insulators: a U favours moments, and an order of charges or orbitals that would open a gap can be missed."]}}